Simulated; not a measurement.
{"formula": "Ca6AuGa5", "space_group": "Cmmm", "property": "plasma frequency and Fermi velocity", "method": {"name": "r²SCAN", "program": "The DFT code and BoltzTraP2 26.3.1", "known_error": "In our tests on 28 metals, its plasma frequencies missed the measured ones by 13% in the median and were mostly too high, most of all in the magnets Fe and FeSn, at 1.7 and 2.6 times the measured."}, "notes": ["BoltzTraP2 interpolated the bands from 5850 irreducible k-points. The sums over the Fermi surface are at 300 K, without spin–orbit coupling. The plasma frequency is Drude's, unscreened. All electrons are taken to have one mean free path λ, which isn't calculated. Correlations that make electrons heavier are left out."], "values": {"plasma_frequency_eV": 5.07, "rms_fermi_velocity_1e5_m_per_s": 7.28, "resistivity_times_mean_free_path_1e-16_ohm_m2": 15.1, "lowest_plasma_frequency_eV": 4.81, "highest_plasma_frequency_eV": 5.23, "resistivity_times_mean_free_path_along_best_axis_1e-16_ohm_m2": 13.9, "resistivity_times_mean_free_path_along_worst_axis_1e-16_ohm_m2": 16.7}, "structure": {"cell": {"a": 5.135, "b": 15.471, "c": 7.294}, "sites": [["Ca", "4k", 0, 0, 0.2463], ["Ca", "8n", 0, 0.3363, 0.2504], ["Au", "2b", 0.5, 0, 0], ["Ga", "2c", 0.5, 0, 0.5], ["Ga", "4i", 0, 0.1737, 0], ["Ga", "4j", 0, 0.169, 0.5]], "relaxed_in": "r²SCAN", "starting_structure": "a calculated one from the Alexandria database"}, "ground_state": {"method": "r²SCAN", "program": "dft", "energy_above_hull_meV_per_atom": 56, "magnetic_order": "none"}, "notes_on_the_results": {"notes": ["The plasma frequency is 5.23 eV along a, 5.17 along b and 4.81 along c, with a root mean square of 5.07. On their own k-mesh, these sums have 0.45 states per eV and atom at the Fermi level.", "The resistivity times λ is 13.9 × 10⁻¹⁶ Ω m² along a, 14.9 along b and 16.7 along c, with a harmonic mean of 15.1."]}, "run_times": {"this_property": ["r²SCAN single point with band energies, 14 runs (12 atoms, 160 k-points): from 11 s (bands at 60 k-points) to 76 s (bands at 1,950 k-points) on 16 vCPUs (AMD EPYC), summing to 8.5 min.", "BoltzTraP2, band interpolation and Boltzmann transport, 5 runs (12 atoms, 8 bands): from 6 s (60 irreducible k-points) to 28 s (2,169 irreducible k-points) on 4 vCPUs (AMD EPYC), summing to 63 s.", "BoltzTraP2, band interpolation and Boltzmann transport (12 atoms, 8 bands, 5,850 irreducible k-points): 2.6 min on 32 vCPUs (AMD EPYC).", "Together these used 3.7 vCPU-hours."]}}